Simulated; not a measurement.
{"formula": "La12Ni6Ag", "space_group": "Im-3", "property": "optical response and colour of a metal", "method": {"name": "r²SCAN", "program": "dft", "known_error": "In our tests on 21 metals, its reflectance near 633 nm missed the measured one by 4 percentage points in the median, but by 19 to 28 in copper, TiN and AuAl₂, and in an earlier test by 38 in VN."}, "notes": ["The spectrum is that of independent particles, without local fields or spin–orbit coupling. The free electrons' damping isn't calculated, but taken as 0.1 eV. The transitions between bands are smeared by 0.1 eV, and their lifetimes, which would smooth peaks and dips, are left out.", "A reflectance is a flat surface's at normal incidence, and the colour is that of its mirror reflection in daylight. They and ε are means over polarisations. The film is free-standing and has that mean ε, and the sunlight is AM1.5G. The sphere is far smaller than the wavelength, and a value for a range is a mean over photon energy.", "r²SCAN misplaces the f levels of La, so the transitions from or to them are unreliable.", "The lowest plasmon is taken as the first energy at which ε₁ rises through zero with an ε₂ under 2, or under 5 if that zero is sharp. The strongest peak of energy loss can lie far higher. Over 8 eV ε₁ often grazes zero, so the plasmon can be many eV wide, and another zero could have counted. Its energy hasn't been tested against measurement."], "values": {"unscreened_plasma_energy_of_free_electrons_eV": 2.12, "lowest_plasmon_eV": 10.64, "interband_onset_eV": null, "reflectance_percent": {"450 nm": 52, "550 nm": 58, "633 nm": 62, "650 nm": 63}, "permittivity_at_633_nm": {"ε1": -8.1, "ε2": 17}, "interband_ε2": {"0.5 eV": 99, "0.75 eV": 63, "1 eV": 51, "1.25 eV": 35, "1.5 eV": 29, "2 eV": 16, "3 eV": 12, "5 eV": 5.5}, "plasmonic_quality_−ε1/ε2_at_633_nm": 0.47, "colour_CIELAB": {"L*": 81, "a*": 0, "b*": 5, "C*": 5}, "sunlight_absorbed_by_an_opaque_piece_percent": 36, "daylight_through_a_10_nm_film_percent": 27, "absorption_of_a_small_sphere_in_water_um2_per_um3": {"400 to 700 nm": 19, "700 to 1350 nm": 4.4}, "mean_interband_ε2_from_800_to_2500_nm": 51}, "structure": {"cell": {"a": 10.149}, "sites": [["La", "24g", 0, 0.1834, 0.3092], ["Ni", "12e", 0.127, 0, 0.5], ["Ag", "2a", 0, 0, 0]], "relaxed_in": "r²SCAN", "starting_structure": "a calculated one from the Alexandria database"}, "ground_state": {"method": "r²SCAN", "program": "dft", "energy_above_hull_meV_per_atom": 0, "magnetic_order": "none"}, "notes_on_the_results": {"notes": ["With the transitions between bands, the lowest plasmon lies at 10.64 eV, where the mean ε₁ rises through zero and ε₂, with the free electrons' part, is 0.80.", "The mean ε₂ of the transitions between bands is already over 1 at 0.3 eV, the lowest energy that is looked at, so no onset is given. A clear window, in which it stays under 1 just above the plasmon, is looked for only where the plasmon lies under 5 eV.", "The absorption of a small sphere of it in water has no strong, clear peak between 0.5 and 5 eV, but rises to 98 μm² per μm³ by 5 eV. The sphere's plasmon needs ε₁ near −3.5 and a small ε₂."]}, "run_times": {"this_property": ["r²SCAN single point with independent-particle optics (19 atoms, 5×5×5 k-mesh, 446 bands, k·p interpolation between the k-points): 7.0 min on 4 vCPUs (Intel Xeon)."]}}